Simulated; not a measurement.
{"formula": "Be3Mn4Si3O12S", "space_group": "P-43n", "property": "a calculation that gave no result", "of": {"calculation": "magnetocrystalline anisotropy", "settings": {"functional": "r2SCAN", "self-consistent": false}}, "method": {"name": "magnetocrystalline anisotropy, for the crystal as relaxed in r²SCAN+U (U = 1.7 eV on Mn)", "program": "dft"}, "notes": ["The remaining notes are on the crystal's structure and ground state.", "In our tests on oxides, the gap in r²SCAN with a U missed measured ones by 0.5 eV on average, and was about as often too wide as too narrow.", "r²SCAN+U can choose the wrong magnetic order, or give one to a crystal that really has none."], "structure": {"cell": {"a": 8.296}, "sites": [["Be", "6c", 0.25, 0.5, 0], ["Mn", "8e", 0.171, 0.171, 0.171], ["Si", "6d", 0.25, 0, 0.5], ["O", "24i", 0.0828, 0.3589, 0.6414], ["S", "2a", 0, 0, 0]], "relaxed_in": "r²SCAN+U (U = 1.7 eV on Mn)", "starting_structure": "a calculated one from the Materials Project"}, "ground_state": {"method": "r²SCAN+U", "program": "dft", "energy_above_hull_meV_per_atom": 0, "magnetic_order": "antiferromagnetic"}, "notes_on_the_results": {"notes": ["The anisotropy is not settled, since the spins' response to spin–orbit coupling comes out unstable. An unstable response may be the method's fault, or the calculated collinear order may be no minimum."]}, "run_times": {"this_calculation": ["r²SCAN single point with force-theorem magnetic anisotropy, stopped by an error, 3 runs (46 atoms, 3×3×3 k-mesh, spin-polarised): 2.6 to 3.0 min each on 16 vCPUs (AMD EPYC), summing to 8.5 min."]}}